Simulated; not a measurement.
{"formula": "Y2Cr2O7", "space_group": "C2/m", "property": "magnetic ground state among collinear orders", "method": {"name": "r²SCAN+U (U = 1 eV on Cr)", "program": "dft", "known_error": "On oxides and halides with a U in our tests, it told rightly whether a magnet has a net moment or is an antiferromagnet in 158 of 184, missed measured ordered moments by 0.3 μB on average, and gave an order to 10 of 11 that really have none. Its competing phases and elements may have used any of our builds. Put on one zero, their energies agreed within 0.13 meV per atom in nine of ten, but about one magnetic run in fifty ended in another state."}, "notes": ["The moments are spins alone, and a site's is that within a sphere whose radius is about 0.4 of its atom's shortest bond.", "In our tests on oxides, the gap in r²SCAN with a U missed measured ones by 0.5 eV on average, and was about as often too wide as too narrow."], "caution": "Some of these results are doubtful; see the notes after them.", "values": {"magnetic_order": "antiferromagnetic", "kind_of_order_is_decided_in_this_method": true, "net_moment_μB_per_formula_unit": 0.0, "site_moments_μB": {"Cr": [1.5, -1.5]}, "list_of_orders": [{"order": "the ground state's order (spins opposed in none of the Cr–Cr pairs at 3.44 Å, all at 3.58 Å, none at 4.70 Å and half at 4.76 Å)", "energy_meV_per_magnetic_atom": -44}, {"order": "spins opposed in none of the Cr–Cr pairs at 3.44 Å, all at 3.58 Å, all at 4.70 Å and half at 4.76 Å", "energy_meV_per_magnetic_atom": -44}, {"order": "spins opposed in half of the Cr–Cr pairs at 3.44 Å, all at 3.58 Å, half at 4.70 Å and 1/4 at 4.76 Å", "energy_meV_per_magnetic_atom": -42}, {"order": "spins opposed in all of the Cr–Cr pairs at 3.44 Å, all at 3.58 Å, all at 4.70 Å and all at 4.76 Å", "energy_meV_per_magnetic_atom": -40}, {"order": "parallel spins", "energy_meV_per_magnetic_atom": 0}]}, "structure": {"cell": {"a": 6.769, "b": 9.311, "c": 5.052, "beta": 101.22}, "sites": [["Y", "4g", 0, 0.3083, 0], ["Cr", "4i", 0.2393, 0, 0.4044], ["O", "2c", 0, 0, 0.5], ["O", "4i", 0.4112, 0, 0.7214], ["O", "8j", 0.234, 0.1592, 0.2114]], "relaxed_in": "r²SCAN+U (U = 1 eV on Cr)", "starting_structure": "a calculated one from the Alexandria database"}, "ground_state": {"method": "r²SCAN+U", "program": "dft", "energy_above_hull_meV_per_atom": 107}, "notes_on_the_results": {"notes": ["By their coarse meshes of k-points, the list's energies can be several meV off.", "Another structure of this formula, one built by analogy with a form of Y₂Mn₂O₇, in space group I4_1/a, lies 69 meV per atom below the crystal.", "Spins are parallel out to 3.47 Å, and opposed in all of the Cr–Cr pairs at 3.56 Å and in none at 4.69 Å. The spins form (1 1 −1) layers 1.3 to 2.7 Å apart, two up and two down. The pairs that O bridges at over 140° are Cr–O–Cr at 3.56 Å (180°), all opposed.", "This is the lowest state found from 14 collinear starts. The list's distances and energies, per Cr, are from rougher runs with fewer k-points, on the structure relaxed from parallel spins. With the two compared states relaxed and with the full k-points, this state lies 45 meV per Cr below parallel spins. The list leaves out further states, from −40 up.", "The electrons with a U may settle in several states, and this is the lowest that a search found in this cell."]}}